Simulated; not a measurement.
{"material": "Al₀.₄₃₇₅Ga₀.₅₆₂₅N/Al₀.₆₈₇₅Ga₀.₃₁₂₅N on GaN(0001)", "family": "junctions of wurtzite nitrides and oxides", "design": {"substrate": "GaN", "face": "0001", "first": "Al0.4375Ga0.5625N", "second": "Al0.6875Ga0.3125N"}, "junction": "Al₀.₄₃₇₅Ga₀.₅₆₂₅N/Al₀.₆₈₇₅Ga₀.₃₁₂₅N on GaN(0001)", "substrate": "GaN", "face": "0001", "method": "VASP. Each layer is strained to the substrate's lattice and relaxed in r²SCAN+rVV10. Its band edges are HSE06's, plus the shift that spin–orbit coupling gives the valence edge in r²SCAN. A superlattice of the two, relaxed in r²SCAN, lines them up. An alloy's conduction edge is the centre of its lowest unfolded valley.", "check_against_measurements": {"summary": "Against ten measured wurtzite junctions, all with GaN or ZnO as one side, changes in the barrier for holes were worse than predicting none. That comes from ScAlN on GaN, which missed a second-hand value (Jin et al., 2020, as quoted by Lonergan et al., 2026) by 0.79 eV. Our DFT code gives the same barrier within 0.01, and the cause is unchecked. Scandium was left out of these rules after that was seen. The other nine missed by 0.07 on average, where their measured barriers average only 0.11 and none is over 0.25, so they miss the bar too. Of four barriers for electrons, two came out at about half the measured value, and one at over twice it. Larger barriers are unchecked, and the gaps weren't scored.", "properties": {"barrier for electrons": {"bar": "missed, with only four measured junctions against the six needed, which were 0.18 eV off on barriers that average 0.33", "least_change_taken_as_resolved": "0.35 eV"}, "barrier for holes": {"bar": "missed, with an error in a change of 0.25 eV, or 0.09 without one junction with scandium, where predicting no change has 0.17 and the bar is half of that", "least_change_taken_as_resolved": "0.35 eV"}}, "failed": {"barrier for holes, counting one junction with scandium, which was then left out of the family": "an error in a change of 0.25 eV, against a bar of 0.09 and 0.17 for predicting no change"}}, "limits": "The atoms are at rest and the interfaces abrupt. Each layer is taken as coherent and uniform, whether or not it could be grown so. This method's gaps are mostly too small, by up to about 0.3 eV in cubic III–V compounds, 0.5 in cubic II–VI ones and 0.9 in ZnO, so it can close a narrow gap that is really open. On this polar face the layers' polarisation gives them fields. The barriers are the steps at the interfaces, without those. An alloy's small cell can split its top valence bands without any strain, which lifts its valence edge. The small cell also mixes the valleys, so the conduction edge can lie 0.3 eV above the cell's lowest level, and is then uncertain by about 0.1. The line-up is the mean over two cuts of the alloy's cell, of which the first is shown.", "definition": "A barrier is the step in energy that a carrier meets in passing from the first layer into the second, as the mean of the superlattice's two interfaces. For electrons it is the second layer's conduction edge less the first's, and for holes the first layer's valence edge less the second's.", "barriers_eV": {"HSE06": {"electrons": 0.319, "holes": 0.126}, "HSE06 with spin–orbit coupling": {"electrons": 0.319, "holes": 0.125}}, "alignment_as_calculated": "of type I, with both carriers in the first layer, though its smaller barrier is near enough to zero for the method's error to change the type", "fields_along_0001_in_the_superlattices_layers_MV_per_cm": [-1.9, 1.1], "first_layer": {"material": "Al0.4375Ga0.5625N", "cell": "one special quasirandom structure of 32 atoms", "unstrained_a_by_Vegards_law_A": 3.147, "mean_strain_in_plane_percent": 1.11, "strain_along_growth_axis_percent": -0.41, "mean_tensile_stress_in_plane_GPa": 5.3, "mean_bond_lengths_A": {"Al–N": 1.905, "Ga–N": 1.956}, "band_gap_eV": {"HSE06": 4.002, "HSE06 with spin–orbit coupling": 4.003}, "HSE06_valleys_above_conduction_edge_eV": {"Γ": [0.0], "U": [1.68, 1.68, 1.68], "M": [2.38, 2.34, 2.36], "K": [2.34]}, "r2SCAN_splitting_of_top_two_valence_bands_by_strain_and_the_cells_low_symmetry_eV": 0.102, "structure_before_relaxing": {"cell_A": [[6.364, 0.0, 0.0], [-3.182, 5.511, 0.0], [0.0, 0.0, 10.111]], "symbols": ["Al", "N", "Al", "N", "Ga", "N", "Ga", "N", "Al", "N", "Al", "N", "Ga", "N", "Ga", "N", "Ga", "N", "Ga", "N", "Al", "N", "Ga", "N", "Ga", "N", "Al", "N", "Ga", "N", "Al", "N"], "positions_A": [[0.0, 1.837, 1.264], [0.0, 1.837, 3.16], [1.591, 0.919, 3.792], [1.591, 0.919, 0.632], [0.0, 1.837, 6.319], [0.0, 1.837, 8.215], [1.591, 0.919, 8.847], [1.591, 0.919, 5.687], [-1.591, 4.593, 1.264], [-1.591, 4.593, 3.16], [0.0, 3.674, 3.792], [0.0, 3.674, 0.632], [-1.591, 4.593, 6.319], [-1.591, 4.593, 8.215], [0.0, 3.674, 8.847], [0.0, 3.674, 5.687], [3.182, 1.837, 1.264], [3.182, 1.837, 3.16], [4.773, 0.919, 3.792], [4.773, 0.919, 0.632], [3.182, 1.837, 6.319], [3.182, 1.837, 8.215], [4.773, 0.919, 8.847], [4.773, 0.919, 5.687], [1.591, 4.593, 1.264], [1.591, 4.593, 3.16], [3.182, 3.674, 3.792], [3.182, 3.674, 0.632], [1.591, 4.593, 6.319], [1.591, 4.593, 8.215], [3.182, 3.674, 8.847], [3.182, 3.674, 5.687]]}, "structure_after_relaxing": {"cell_A": [[6.364, 0.0, 0.0], [-3.182, 5.511, 0.0], [0.0, 0.0, 10.137]], "symbols": ["Al", "N", "Al", "N", "Ga", "N", "Ga", "N", "Al", "N", "Al", "N", "Ga", "N", "Ga", "N", "Ga", "N", "Ga", "N", "Al", "N", "Ga", "N", "Ga", "N", "Al", "N", "Ga", "N", "Al", "N"], "positions_A": [[0.004, 1.837, 1.272], [0.036, 1.854, 3.171], [1.59, 0.916, 3.771], [1.558, 0.897, 0.693], [0.008, 1.84, 6.3], [0.004, 1.841, 8.246], [1.594, 0.918, 8.867], [1.627, 0.935, 5.672], [-1.596, 4.592, 1.271], [-1.597, 4.593, 3.182], [-0.005, 3.673, 3.758], [-0.037, 3.655, 0.704], [-1.592, 4.592, 6.301], [-1.624, 4.574, 8.258], [-0.006, 3.675, 8.879], [-0.002, 3.676, 5.651], [3.18, 1.845, 1.264], [3.147, 1.861, 3.213], [4.774, 0.922, 3.787], [4.807, 0.941, 0.676], [3.174, 1.842, 6.308], [3.175, 1.878, 8.216], [4.767, 0.924, 8.853], [4.738, 0.937, 5.739], [1.601, 4.588, 1.263], [1.597, 4.553, 3.218], [3.188, 3.675, 3.786], [3.222, 3.694, 0.616], [1.592, 4.583, 6.311], [1.621, 4.569, 8.273], [3.185, 3.67, 8.855], [3.184, 3.634, 5.678]]}}, "second_layer": {"material": "Al0.6875Ga0.3125N", "cell": "one special quasirandom structure of 32 atoms", "unstrained_a_by_Vegards_law_A": 3.127, "mean_strain_in_plane_percent": 1.76, "strain_along_growth_axis_percent": -0.78, "mean_tensile_stress_in_plane_GPa": 8.1, "mean_bond_lengths_A": {"Al–N": 1.91, "Ga–N": 1.959}, "band_gap_eV": {"HSE06": 4.448, "HSE06 with spin–orbit coupling": 4.447}, "HSE06_valleys_above_conduction_edge_eV": {"Γ": [0.0], "U": [1.41, 1.42, 1.42], "K": [1.91], "M": [2.0, 2.0, 2.01]}, "r2SCAN_splitting_of_top_two_valence_bands_by_strain_and_the_cells_low_symmetry_eV": 0.173, "structure_before_relaxing": {"cell_A": [[6.364, 0.0, 0.0], [-3.182, 5.511, 0.0], [0.0, 0.0, 9.967]], "symbols": ["Al", "N", "Al", "N", "Al", "N", "Ga", "N", "Al", "N", "Al", "N", "Al", "N", "Ga", "N", "Al", "N", "Ga", "N", "Al", "N", "Ga", "N", "Ga", "N", "Al", "N", "Al", "N", "Al", "N"], "positions_A": [[0.0, 1.837, 1.246], [0.0, 1.837, 3.115], [1.591, 0.919, 3.738], [1.591, 0.919, 0.623], [0.0, 1.837, 6.229], [0.0, 1.837, 8.098], [1.591, 0.919, 8.721], [1.591, 0.919, 5.607], [-1.591, 4.593, 1.246], [-1.591, 4.593, 3.115], [0.0, 3.674, 3.738], [0.0, 3.674, 0.623], [-1.591, 4.593, 6.229], [-1.591, 4.593, 8.098], [0.0, 3.674, 8.721], [0.0, 3.674, 5.607], [3.182, 1.837, 1.246], [3.182, 1.837, 3.115], [4.773, 0.919, 3.738], [4.773, 0.919, 0.623], [3.182, 1.837, 6.229], [3.182, 1.837, 8.098], [4.773, 0.919, 8.721], [4.773, 0.919, 5.607], [1.591, 4.593, 1.246], [1.591, 4.593, 3.115], [3.182, 3.674, 3.738], [3.182, 3.674, 0.623], [1.591, 4.593, 6.229], [1.591, 4.593, 8.098], [3.182, 3.674, 8.721], [3.182, 3.674, 5.607]]}, "structure_after_relaxing": {"cell_A": [[6.364, 0.0, 0.0], [-3.182, 5.511, 0.0], [0.0, 0.0, 9.993]], "symbols": ["Al", "N", "Al", "N", "Al", "N", "Ga", "N", "Al", "N", "Al", "N", "Al", "N", "Ga", "N", "Al", "N", "Ga", "N", "Al", "N", "Ga", "N", "Ga", "N", "Al", "N", "Al", "N", "Al", "N"], "positions_A": [[0.004, 1.838, 1.248], [0.035, 1.859, 3.147], [1.593, 0.918, 3.724], [1.591, 0.915, 0.702], [0.007, 1.839, 6.196], [0.006, 1.837, 8.085], [1.591, 0.915, 8.723], [1.594, 0.917, 5.628], [-1.595, 4.59, 1.248], [-1.594, 4.591, 3.158], [-0.006, 3.674, 3.734], [-0.038, 3.655, 0.682], [-1.594, 4.593, 6.197], [-1.627, 4.575, 8.096], [-0.005, 3.675, 8.713], [-0.002, 3.676, 5.637], [3.179, 1.844, 1.236], [3.146, 1.863, 3.136], [4.77, 0.925, 3.737], [4.774, 0.959, 0.686], [3.175, 1.842, 6.21], [3.176, 1.878, 8.107], [4.773, 0.921, 8.711], [4.77, 0.919, 5.693], [1.598, 4.586, 1.238], [1.593, 4.552, 3.193], [3.187, 3.672, 3.738], [3.223, 3.655, 0.626], [1.593, 4.585, 6.208], [1.626, 4.57, 8.112], [3.186, 3.674, 8.714], [3.184, 3.672, 5.634]]}}, "superlattice_before_relaxing": {"cell_A": [[6.364, 0.0, 0.0], [-3.182, 5.511, 0.0], [0.0, 0.0, 30.194]], "symbols": ["Al", "N", "Al", "N", "Ga", "N", "Ga", "N", "Al", "N", "Al", "N", "Ga", "N", "Ga", "N", "Ga", "N", "Ga", "N", "Al", "N", "Ga", "N", "Ga", "N", "Al", "N", "Ga", "N", "Al", "N", "Al", "N", "Al", "N", "Al", "N", "Al", "N", "Ga", "N", "Ga", "N", "Ga", "N", "Al", "N", "Al", "N", "Al", "N", "Al", "N", "Ga", "N", "Al", "N", "Al", "N", "Al", "N", "Ga", "N", "Al", "N", "Ga", "N", "Al", "N", "Ga", "N", "Ga", "N", "Al", "N", "Al", "N", "Al", "N", "Al", "N", "Al", "N", "Al", "N", "Al", "N", "Al", "N", "Ga", "N", "Ga", "N", "Al", "N"], "positions_A": [[0.004, 1.837, 1.272], [0.036, 1.854, 3.171], [1.59, 0.916, 3.771], [1.558, 0.897, 0.693], [0.008, 1.84, 6.3], [0.004, 1.841, 8.246], [1.594, 0.918, 8.867], [1.627, 0.935, 5.672], [-1.596, 4.592, 1.271], [-1.597, 4.593, 3.182], [-0.005, 3.673, 3.758], [-0.037, 3.655, 0.704], [-1.592, 4.592, 6.301], [-1.624, 4.574, 8.258], [-0.006, 3.675, 8.879], [-0.002, 3.676, 5.651], [3.18, 1.845, 1.264], [3.147, 1.861, 3.213], [4.774, 0.922, 3.787], [4.807, 0.941, 0.676], [3.174, 1.842, 6.308], [3.175, 1.878, 8.216], [4.767, 0.924, 8.853], [4.738, 0.937, 5.739], [1.601, 4.588, 1.263], [1.597, 4.553, 3.218], [3.188, 3.675, 3.786], [3.222, 3.694, 0.616], [1.592, 4.583, 6.311], [1.621, 4.569, 8.273], [3.185, 3.67, 8.855], [3.184, 3.634, 5.678], [0.004, 1.837, 11.409], [0.036, 1.854, 13.307], [1.59, 0.916, 13.907], [1.558, 0.897, 10.829], [-1.596, 4.592, 11.408], [-1.597, 4.593, 13.318], [-0.005, 3.673, 13.894], [-0.037, 3.655, 10.84], [3.18, 1.845, 11.401], [3.147, 1.861, 13.349], [4.774, 0.922, 13.923], [4.807, 0.941, 10.812], [1.601, 4.588, 11.399], [1.597, 4.553, 13.354], [3.188, 3.675, 13.922], [3.222, 3.694, 10.752], [0.004, 1.838, 16.453], [0.035, 1.859, 18.351], [1.593, 0.918, 18.928], [1.591, 0.915, 15.907], [0.007, 1.839, 21.401], [0.006, 1.837, 23.289], [1.591, 0.915, 23.928], [1.594, 0.917, 20.833], [-1.595, 4.59, 16.452], [-1.594, 4.591, 18.363], [-0.006, 3.674, 18.939], [-0.038, 3.655, 15.886], [-1.594, 4.593, 21.402], [-1.627, 4.575, 23.301], [-0.005, 3.675, 23.918], [-0.002, 3.676, 20.841], [3.179, 1.844, 16.441], [3.146, 1.863, 18.341], [4.77, 0.925, 18.941], [4.774, 0.959, 15.891], [3.175, 1.842, 21.415], [3.176, 1.878, 23.312], [4.773, 0.921, 23.915], [4.77, 0.919, 20.898], [1.598, 4.586, 16.443], [1.593, 4.552, 18.398], [3.187, 3.672, 18.943], [3.223, 3.655, 15.831], [1.593, 4.585, 21.412], [1.626, 4.57, 23.316], [3.186, 3.674, 23.918], [3.184, 3.672, 20.839], [0.004, 1.838, 26.446], [0.035, 1.859, 28.345], [1.593, 0.918, 28.922], [1.591, 0.915, 25.9], [-1.595, 4.59, 26.446], [-1.594, 4.591, 28.356], [-0.006, 3.674, 28.932], [-0.038, 3.655, 25.88], [3.179, 1.844, 26.434], [3.146, 1.863, 28.334], [4.77, 0.925, 28.935], [4.774, 0.959, 25.884], [1.598, 4.586, 26.436], [1.593, 4.552, 28.391], [3.187, 3.672, 28.936], [3.223, 3.655, 25.824]]}, "superlattice_after_relaxing": {"cell_A": [[6.364, 0.0, 0.0], [-3.182, 5.511, 0.0], [0.0, 0.0, 30.194]], "symbols": ["Al", "N", "Al", "N", "Ga", "N", "Ga", "N", "Al", "N", "Al", "N", "Ga", "N", "Ga", "N", "Ga", "N", "Ga", "N", "Al", "N", "Ga", "N", "Ga", "N", "Al", "N", "Ga", "N", "Al", "N", "Al", "N", "Al", "N", "Al", "N", "Al", "N", "Ga", "N", "Ga", "N", "Ga", "N", "Al", "N", "Al", "N", "Al", "N", "Al", "N", "Ga", "N", "Al", "N", "Al", "N", "Al", "N", "Ga", "N", "Al", "N", "Ga", "N", "Al", "N", "Ga", "N", "Ga", "N", "Al", "N", "Al", "N", "Al", "N", "Al", "N", "Al", "N", "Al", "N", "Al", "N", "Al", "N", "Ga", "N", "Ga", "N", "Al", "N"], "positions_A": [[0.011, 1.841, 1.263], [0.041, 1.857, 3.169], [1.591, 0.916, 3.773], [1.554, 0.894, 0.649], [0.008, 1.841, 6.306], [0.004, 1.841, 8.259], [1.595, 0.919, 8.876], [1.627, 0.936, 5.679], [-1.591, 4.594, 1.26], [-1.592, 4.595, 3.179], [-0.005, 3.674, 3.762], [-0.041, 3.652, 0.66], [-1.593, 4.593, 6.306], [-1.625, 4.575, 8.27], [-0.005, 3.677, 8.886], [-0.003, 3.676, 5.659], [3.171, 1.84, 1.264], [3.145, 1.859, 3.217], [4.776, 0.923, 3.782], [4.807, 0.94, 0.704], [3.174, 1.844, 6.31], [3.176, 1.88, 8.227], [4.767, 0.925, 8.865], [4.738, 0.939, 5.743], [1.591, 4.582, 1.262], [1.594, 4.551, 3.222], [3.19, 3.675, 3.779], [3.222, 3.693, 0.64], [1.593, 4.584, 6.312], [1.623, 4.57, 8.284], [3.185, 3.672, 8.865], [3.185, 3.635, 5.68], [0.007, 1.84, 11.422], [0.04, 1.858, 13.324], [1.586, 0.914, 13.93], [1.559, 0.898, 10.846], [-1.595, 4.593, 11.42], [-1.594, 4.595, 13.335], [-0.009, 3.672, 13.921], [-0.036, 3.656, 10.855], [3.179, 1.846, 11.42], [3.146, 1.861, 13.378], [4.78, 0.926, 13.94], [4.807, 0.942, 10.833], [1.599, 4.588, 11.417], [1.595, 4.552, 13.382], [3.193, 3.678, 13.94], [3.222, 3.695, 10.77], [0.01, 1.842, 16.43], [0.04, 1.862, 18.329], [1.592, 0.918, 18.917], [1.588, 0.914, 15.841], [0.006, 1.838, 21.395], [0.005, 1.835, 23.283], [1.592, 0.915, 23.926], [1.593, 0.917, 20.82], [-1.59, 4.594, 16.428], [-1.59, 4.593, 18.339], [-0.006, 3.674, 18.929], [-0.042, 3.653, 15.822], [-1.594, 4.592, 21.394], [-1.628, 4.574, 23.293], [-0.005, 3.674, 23.917], [-0.003, 3.675, 20.83], [3.172, 1.841, 16.424], [3.142, 1.86, 18.322], [4.771, 0.926, 18.924], [4.775, 0.96, 15.893], [3.175, 1.842, 21.405], [3.177, 1.877, 23.303], [4.772, 0.92, 23.918], [4.77, 0.919, 20.882], [1.588, 4.582, 16.429], [1.59, 4.55, 18.382], [3.188, 3.672, 18.923], [3.223, 3.656, 15.833], [1.594, 4.585, 21.403], [1.626, 4.569, 23.308], [3.186, 3.672, 23.916], [3.185, 3.672, 20.821], [0.005, 1.838, 26.451], [0.038, 1.859, 28.346], [1.588, 0.914, 28.934], [1.591, 0.915, 25.899], [-1.595, 4.59, 26.448], [-1.592, 4.591, 28.355], [-0.011, 3.67, 28.947], [-0.037, 3.653, 25.878], [3.178, 1.843, 26.444], [3.144, 1.859, 28.347], [4.775, 0.926, 28.947], [4.774, 0.958, 25.887], [1.596, 4.585, 26.446], [1.59, 4.549, 28.405], [3.191, 3.673, 28.943], [3.221, 3.653, 25.824]]}, "run_times": ["r²SCAN+rVV10 relaxation of a strained layer in VASP, 2 runs (32 atoms): 817 to 1,260 s each on 16 vCPUs (AMD EPYC, Intel Xeon).", "r²SCAN and HSE06 levels of a strained layer in VASP, 2 runs (32 atoms): 1,006 to 2,213 s each on 16 vCPUs (AMD EPYC, Intel Xeon).", "r²SCAN levels of a strained layer, without and with spin–orbit coupling, in VASP, 2 runs (32 atoms): 559 to 656 s each on 16 vCPUs (Intel Xeon).", "r²SCAN relaxation of the superlattice in VASP, 2 runs (96 atoms): 767 to 1,137 s each on 60 vCPUs (AMD EPYC, Intel Xeon)."]}